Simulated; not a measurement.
{"formula": "MgCoRh2N", "space_group": "P4/mmm", "property": "magnetocrystalline anisotropy and orbital moments", "method": {"name": "r²SCAN with spin–orbit coupling, in the projected form, by second variation, summed by tetrahedra", "program": "dft", "known_error": "On 20 ferromagnetic metals in our tests, given their measured structures and orders, it had the measured easy direction for 16 and the anisotropy constant within a factor of two for 10, but another order can reverse its sign. r²SCAN has no unique form for spins that can tilt. On 60 random magnets with small cells, in the DFT code but with smearing, older PAW data and coarser k-meshes, the spin–orbit part in its multicollinear form, which we trust less, differed from the projected form's by a median of 21%, and had the other sign for 6. In the projected form, second variation came within 10% of self-consistent runs for 56 of the 58 of those that had both."}, "notes": ["The anisotropy is for 0 K, and includes the dipolar energy. We haven't tested the orbital moments against measurements.", "The remaining notes are on the crystal's structure and ground state.", "r²SCAN can give a metal moments that are too large, or that the real one lacks, and can choose the wrong order."], "caution": "The crystal's structure or ground state is in some doubt; see the notes after the results.", "structure": {"cell": {"a": 4.089, "c": 3.721}, "sites": [["Mg", "1a", 0, 0, 0], ["Co", "1c", 0.5, 0.5, 0], ["Rh", "2e", 0, 0.5, 0.5], ["N", "1d", 0.5, 0.5, 0.5]], "relaxed_in": "r²SCAN", "starting_structure": "a calculated one from the Alexandria database"}, "values": {"anisotropy_constant_MJ_per_m3": 0.96, "anisotropy_energy_meV_per_magnetic_atom": 0.37, "easy_axis": "c", "hard_axis": "a", "direction_is_clear_of_the_k_point_error": true, "orbital_moments_μB": {"spins along c": {"Co": 0.084, "Rh": 0.013, "N": -0.002}, "spins along b": {"Co": 0.023, "Rh": 0.004, "N": 0.006}}}, "ground_state": {"method": "r²SCAN", "program": "dft", "energy_above_hull_meV_per_atom": 144, "magnetic_order": "antiferromagnetic", "kind_of_order_is_decided_in_this_method": false}, "notes_on_the_results": {"notes": ["In the calculated order, spins are parallel out to 3.72 Å, and opposed in half of the Co–Co pairs at 4.09 Å and in half at 5.53 Å. The real crystal's pattern can be another.", "Spin–orbit coupling is added to the collinear state by second variation. In r²SCAN the spin moments within atomic spheres are Co ±1.54; Rh ±0.26 and 0.00; N ±0.04 μB.", "The easiest direction is c. Spins along b cost 0.372 meV per magnetic atom more, and along a, the hardest, 0.446. The barrier between the first two is K = 0.96 MJ/m³, to within about 0.05 from the k-points and how they are summed. The order has less symmetry than the crystal, and this is for the domain whose spins are reversed by the shortest step along b and kept by that along a.", "In meV per magnetic atom, the energy along b less that along c is made of +0.345 from spin–orbit coupling in second variation with smearing, −0.005 from removing the smearing and +0.032 from the dipolar fields between the atoms (without a sample's shape). Half the change in each element's spin–orbit energy is Mg +0.000, Co +0.188, Rh +0.154, N +0.001. That splits what two elements cause together equally between them, and would add up to the first part if second order were exact.", "Orbital moments are means over a site's atoms, projected on orthogonalised (Löwdin) atomic orbitals, in second variation, and positive where parallel to the atom's spin.", "The dipolar part is summed over the spin density of the run without spin–orbit coupling. It leaves out each atom's field on itself, taking an atom to be all the points that lie nearest to it. With touching spheres as the atoms, it would be +0.028 meV per magnetic atom, in place of +0.032.", "In its projected form, r²SCAN sees the spin density only along the direction that is being tested, so a tilt of the spins away from that direction has no exchange field.", "By the DFT code's own check, the state without spin–orbit coupling may be unstable. No lower one was sought, and it could have another anisotropy.", "The finest k-mesh has 3,600 points. The directions' energies are summed on it by tetrahedra, which have no smearing but converge more slowly with the k-mesh. The density, the spin and orbital moments and the elements' shares have a Gaussian smearing of 0.1 eV. The PAW data and the cutoff, of 561 eV, are the defaults of the DFT code.", "The remaining notes are on the crystal's structure and ground state.", "The magnetic order is undecided, since the lowest states are too close to rank with confidence.", "In its magnetic order, a distortion strains the crystal by up to 0.3%, which is averaged out in the structure that is given."]}, "run_times": {"this_property": ["r²SCAN single point (10 atoms, 450 k-points, spin-polarised): 3.5 min on 4 vCPUs (Intel Xeon).", "NumPy and SciPy, dipolar sum over the spin density: 14 s on 4 vCPUs (Intel Xeon).", "r²SCAN single point with force-theorem magnetic anisotropy, continued from the converged state (10 atoms, 450 k-points, 3,600-point k-mesh for the non-self-consistent bands, spin-polarised): 14 min on 4 vCPUs (Intel Xeon).", "Together these used 72 vCPU-minutes."]}}